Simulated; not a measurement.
{"formula": "K3SbS4", "space_group": "Cmc2_1", "property": "spin–orbit splittings at the band edges", "method": {"name": "r²SCAN with spin–orbit coupling", "program": "dft", "known_error": "In our tests on 11 semiconductors with no atom heavier than tellurium, r²SCAN's split-off energies were typically 5% under the measured ones (in Carrier and Wei, arXiv:cond-mat/0403409), while its gaps are usually too narrow, and its spin splittings have had only one test against measurement (Sakano et al., arXiv:1205.3005)."}, "notes": ["The bands, and so the gap, were made self-consistent with spin–orbit coupling, with no atom moved.", "The remaining notes are on the crystal's structure and ground state.", "The gap in r²SCAN+rVV10 is typically 20 to 30% too narrow, by our tests."], "values": {"r²SCAN_gap_without_the_coupling_eV": 2.69, "r²SCAN_gap_with_the_coupling_eV": 2.69, "valence_top_at": "Γ", "conduction_bottom_at": "Γ", "valence_spin_splitting_meV": 0, "valence_spin_splitting_coefficient_α_eV_Å": 0.06, "conduction_spin_splitting_meV": 0, "conduction_spin_splitting_coefficient_α_eV_Å": "under 0.05"}, "structure": {"cell": {"a": 10.585, "b": 11.229, "c": 7.64}, "sites": [["K", "4a", 0, 0.2026, 0], ["K", "8b", 0.2235, 0.4698, 0.0091], ["Sb", "4a", 0, 0.2552, 0.5009], ["S", "4a", 0, 0.07, 0.356], ["S", "4a", 0, 0.4106, 0.294], ["S", "8b", 0.1808, 0.2707, 0.6776]], "relaxed_in": "r²SCAN+rVV10", "starting_structure": "a measured one from the Crystallography Open Database"}, "ground_state": {"method": "r²SCAN+rVV10", "program": "dft", "energy_above_hull_meV_per_atom": 0, "magnetic_order": "none"}, "notes_on_the_results": {"notes": ["Without the coupling, neither edge is a threefold level that lies clear of the other bands, so no split-off energy is given.", "Spins at the valence edge: the band's two branches lie within 1 meV of each other. Near Γ they part by 2αk, with a linear coefficient α of 0.06 eV Å along [0 1 0], under 0.05 along [1 0 0], and next to nothing at right angles to both. The spins keep mostly to one axis, along [1 0 0]. Their component along it makes up 92% of their squared length, with each direction of k weighted by its splitting squared. But the spin–orbit field that splits the branches keeps less to one axis than the spins do, since they follow it more fully along some axes than along others. The field's share, which is the largest α² over the sum of α² along α's three principal axes, is 86%, and counts as the overall share. Rashba's pattern makes up 23% of the spins' squared length, with the same weights.", "Spins at the conduction edge: the band's two branches lie within 1 meV of each other. Near Γ they have no splitting that is linear in k, or one with a coefficient under 0.05 eV Å. The fit gives about 0.009, which is too small to be resolved here."]}, "run_times": {"this_property": ["r²SCAN single point, 2 runs (16 atoms): 19 s (3×3×3 k-mesh) and 39 s (96 k-points) on 4 vCPUs (AMD EPYC).", "r²SCAN single point with band energies (16 atoms, 3×3×3 k-mesh, bands at 33 k-points): 16 s on 16 vCPUs (AMD EPYC).", "r²SCAN single point with band energies (16 atoms, 3×3×3 k-mesh, bands at 4 k-points): 22 s on 4 vCPUs (AMD EPYC).", "r²SCAN+SOC single point with band energies (16 atoms, 3×3×3 k-mesh, with a search for the band edges over many further k-points): 74 s on 16 vCPUs (AMD EPYC).", "Together these used 29 vCPU-minutes."]}}